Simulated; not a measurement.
{"material": "amorphous SiO₂/largely crystalline HfO₂ with an oxide layer of 75% Nb and 25% Y", "family": "dipole layers between amorphous silica and largely crystalline hafnia", "design": {"dopant": "Y", "codopant": "Nb", "share": 75}, "added_cations_1e14_per_cm2": {"Nb": 5.44, "Y": 1.81}, "method": "Learned potentials made this structure. NEP89 quenched the two films, and PET-MAD relaxed them, and then, with every mass set to 25 u, melted the middle of the stack at 5000 K, held it at 3200 K for 4.5 ps, cooled it to 1400 K in 9 ps and then to 100 K, and relaxed it. r²SCAN at 500 eV (PAW, Γ point, dipole correction) then relaxed it for up to 12 steps, towards 0.12 eV/Å. Atoms tagged 0 stayed where the potentials put them, and those tagged 2 moved as one body. The undoped stacks' and crystalline oxides' values were calculated beforehand in the DFT code, with the same PAW files. A threshold shift is the vacuum step of a blank, which is the same stack with a layer of HfO₂, less this stack's.", "check_against_measurements": "This method missed its check: for six elements, differences between mean shifts were 0.32 V off, where 0.25 was allowed and predicting no change gives 0.44. That supports a large change's direction, and not its size. The other quantities are unchecked. No measured shift was compared for Nb. Measured with Y alone, in other stacks: −0.14 V for 0.1 nm of its oxide, and −0.22 V for 0.7 nm (Zheng et al., IEEE Transactions on Electron Devices, 2022).", "limits": "There is no silicon channel, gate metal or fixed charge, and the layer was put at the interface by hand. The potentials have no explicit long-range electrostatics. PET-MAD's energies favour large dipoles more than r²SCAN's do, so it probably exaggerates differences between layers. The slab's free faces can set its gap. The melt's height is fixed by an assumed volume for each oxide, which the added thickness mostly repeats.", "note": "This is one small glass. Its step scatters from glass to glass by 0.6 to 1.2 V, depending on the layer, so only the mean of many is a prediction. A state's shares are as the DFT code divides it among the atoms, and another division would give other shares.", "zero_of_the_shifts": "The blank only adds HfO₂ to HfO₂, which should shift nothing, yet its vacuum step lies 0.26 ± 0.05 V from that of the stack with no layer, for an unknown cause. So the zero of these shifts is unsure by about that much, and those from the blank were mostly more negative than the measured ones. This layer's mean shift is negative from the blank and positive from the stack with no layer, so the calculation doesn't show which way it moves a threshold.", "threshold_shift_of_all_cells_V": {"mean": -0.268, "standard_error": 0.062, "cells": 126, "mean_from_the_stack_with_no_layer": 0.007}, "r2SCAN": {"vacuum_step_hafnia_less_silica_eV": -0.108, "slab_gap_eV": 2.933, "highest_filled_state_shares": {"Si": 0.0, "O": 0.95, "Hf": 0.05, "Y": 0.0, "Nb": 0.0}, "lowest_empty_state_shares": {"Si": 0.02, "O": 0.32, "Hf": 0.02, "Y": 0.0, "Nb": 0.63}, "threshold_shift_V": -0.513, "largest_force_left_eV_per_angstrom": 0.119, "dopants": {"Nb": {"effective_coordination_number": 4.43, "oxygen_bond_angstrom": 1.904, "share_of_its_oxygens_on_Si": 0.46, "share_of_its_oxygens_on_Hf": 0.43}, "Y": {"effective_coordination_number": 5.09, "oxygen_bond_angstrom": 2.245, "share_of_its_oxygens_on_Si": 0.09, "share_of_its_oxygens_on_Hf": 0.73}}, "Si_O_Si_bridges": 40, "oxygens_on_one_Si": 16, "O_O_bonds": 0}, "structure_from_the_learned_potentials": {"cell_angstrom": [10.5, 10.5, 30.0], "elements": "Si O O Si Si O O O O Si O O O Si O Si O Si O O O O Si O Si Si Si Si O O Si O O O Si Si Si Si O O O O Si O O O Si O O O O O O O O Si O O O O O O O O O Si O Si O Si O Si O O O Hf O O Hf O Hf Hf Hf O O Hf Hf O Hf O O O Hf O Hf O O O O O Hf Hf O O Hf O Hf O O O O O O Hf Hf O O Hf O O O O O Hf O Hf O O O Hf O Hf O O O Hf Hf O O Hf O O O O O O Y O O O O O O Nb O O Nb O O O Nb Nb Nb O Y O Nb O O O", "tags": "01111010111010101101110001110011001101001000010100111111110111100010000121221121212121122221121111212221221111211112212212112222221221121211212111111111111111111111111111", "positions_angstrom": [[6.169, 8.598, 8.686], [3.914, 9.557, 15.312], [9.77, 3.106, 10.048], [9.404, 10.07, 11.136], [8.836, 6.346, 12.206], [3.147, 6.063, 6.927], [9.885, 7.489, 12.74], [7.966, 6.501, 6.183], [5.489, 6.545, 15.142], [1.558, 2.348, 17.318], [5.087, 6.947, 12.36], [3.481, 0.656, 8.346], [5.715, 4.383, 12.477], [1.668, 5.991, 7.617], [5.589, 8.289, 10.16], [1.436, 3.488, 6.318], [7.055, 9.019, 14.13], [1.271, 1.126, 12.355], [7.749, 8.847, 8.877], [0.707, 2.65, 12.213], [4.988, 1.172, 10.373], [3.139, 8.005, 10.839], [9.06, 3.06, 6.663], [9.16, 4.525, 7.308], [2.323, 1.757, 8.534], [9.828, 3.377, 11.647], [4.454, 5.438, 12.378], [2.484, 6.544, 10.612], [2.502, 4.258, 5.304], [5.231, 5.897, 5.527], [8.737, 7.791, 9.629], [9.658, 4.968, 11.889], [0.892, 1.212, 9.056], [1.892, 6.64, 9.097], [4.629, 8.198, 11.433], [8.601, 2.477, 14.128], [6.396, 6.218, 6.671], [0.851, 6.997, 13.221], [6.425, 4.864, 7.608], [9.197, 1.808, 7.697], [7.886, 6.139, 13.504], [5.918, 7.503, 7.526], [6.14, 3.351, 7.031], [2.119, 2.193, 6.982], [5.834, 2.175, 8.1], [2.959, 2.741, 9.7], [3.899, 4.96, 5.954], [6.2, 0.96, 13.245], [10.445, 3.09, 5.723], [4.702, 3.563, 6.282], [2.048, 9.217, 17.491], [2.441, 0.775, 11.278], [1.466, 6.382, 11.861], [8.629, 2.668, 12.489], [3.616, 5.398, 10.943], [3.612, 1.848, 10.922], [3.947, 2.504, 12.344], [9.015, 0.664, 10.027], [7.493, 2.953, 6.148], [3.867, 0.073, 19.69], [8.117, 6.898, 10.863], [9.858, 8.736, 10.324], [0.101, 0.052, 12.101], [9.209, 6.753, 8.514], [0.376, 6.528, 6.696], [5.028, 0.92, 8.765], [8.075, 9.921, 12.036], [9.854, 1.72, 9.179], [5.696, 10.062, 8.265], [9.309, 6.097, 7.066], [1.32, 4.409, 7.677], [7.472, 10.44, 13.447], [7.293, 10.193, 22.878], [4.992, 4.771, 17.118], [2.039, 2.458, 24.643], [5.543, 3.829, 23.168], [9.159, 3.436, 21.086], [9.051, 7.306, 15.821], [3.795, 6.413, 24.271], [10.388, 8.043, 18.333], [2.043, 3.828, 23.17], [3.527, 4.764, 15.632], [9.042, 9.08, 23.171], [8.755, 9.866, 17.154], [5.545, 5.268, 24.694], [7.365, 2.596, 20.489], [0.279, 2.149, 20.522], [7.291, 7.668, 22.686], [0.295, 6.414, 24.271], [0.29, 7.666, 22.686], [9.042, 7.709, 24.644], [5.53, 8.892, 21.056], [8.386, 7.783, 17.887], [5.544, 0.018, 24.694], [3.935, 1.938, 20.62], [9.717, 3.466, 14.763], [5.508, 6.357, 20.875], [2.634, 1.334, 17.918], [2.04, 7.708, 24.646], [8.747, 6.7, 19.68], [2.042, 9.078, 23.172], [7.294, 6.414, 24.27], [3.787, 7.666, 22.687], [6.461, 6.445, 18.534], [0.293, 1.165, 24.268], [0.293, 10.192, 22.88], [0.009, 7.678, 20.335], [5.598, 3.658, 21.095], [1.755, 8.217, 13.889], [3.779, 3.461, 19.309], [0.289, 2.416, 22.684], [1.838, 3.631, 21.046], [2.013, 8.682, 20.508], [5.019, 6.996, 17.221], [7.191, 7.617, 20.624], [9.043, 0.018, 24.694], [3.786, 2.416, 22.685], [5.346, 4.879, 19.454], [0.294, 4.944, 22.881], [2.043, 0.017, 24.695], [2.184, 3.588, 16.488], [5.54, 2.459, 24.639], [1.01, 6.016, 20.254], [3.982, 7.749, 20.437], [2.046, 5.266, 24.696], [3.793, 1.165, 24.269], [9.04, 2.459, 24.64], [3.793, 4.943, 22.881], [5.54, 7.709, 24.642], [9.043, 3.83, 23.168], [8.744, 1.488, 19.483], [7.294, 1.166, 24.267], [3.792, 10.192, 22.881], [9.0, 8.762, 21.161], [6.671, 8.136, 16.649], [5.542, 9.08, 23.17], [2.027, 4.66, 19.381], [7.288, 2.418, 22.684], [0.326, 0.432, 19.146], [6.515, 3.158, 16.787], [9.044, 5.268, 24.694], [8.568, 0.841, 14.29], [7.294, 4.945, 22.878], [0.408, 1.465, 16.604], [2.0, 0.724, 13.772], [7.787, 5.148, 16.175], [1.078, 7.547, 16.517], [2.016, 1.139, 20.797], [8.378, 2.334, 16.905], [3.583, 6.058, 19.199], [3.503, 5.172, 13.659], [0.092, 5.453, 17.098], [4.446, 9.434, 12.481], [9.55, 5.205, 15.655], [5.808, 1.463, 17.22], [7.377, 8.955, 19.129], [2.118, 10.234, 18.996], [6.856, 3.638, 18.801], [7.145, 3.029, 14.615], [3.036, 6.526, 16.452], [7.146, 7.308, 14.926], [3.086, 9.634, 13.822], [5.5, 2.746, 13.465], [0.821, 3.088, 18.666], [5.756, 10.323, 18.615], [5.895, 1.228, 20.343], [9.368, 0.973, 17.675], [4.486, 8.398, 18.542], [0.613, 6.052, 14.523], [4.71, 3.062, 15.074]]}, "structure_after_r2SCAN": {"cell_angstrom": [10.5, 10.5, 30.0], "elements": "Si O O Si Si O O O O Si O O O Si O Si O Si O O O O Si O Si Si Si Si O O Si O O O Si Si Si Si O O O O Si O O O Si O O O O O O O O Si O O O O O O O O O Si O Si O Si O Si O O O Hf O O Hf O Hf Hf Hf O O Hf Hf O Hf O O O Hf O Hf O O O O O Hf Hf O O Hf O Hf O O O O O O Hf Hf O O Hf O O O O O Hf O Hf O O O Hf O Hf O O O Hf Hf O O Hf O O O O O O Y O O O O O O Nb O O Nb O O O Nb Nb Nb O Y O Nb O O O", "tags": "01111010111010101101110001110011001101001000010100111111110111100010000121221121212121122221121111212221221111211112212212112222221221121211212111111111111111111111111111", "positions_angstrom": [[6.169, 8.598, 8.686], [3.868, 9.586, 15.278], [9.772, 3.114, 10.02], [9.405, 10.075, 11.123], [8.846, 6.348, 12.188], [3.147, 6.063, 6.927], [9.897, 7.496, 12.701], [7.966, 6.501, 6.183], [5.472, 6.538, 15.071], [1.484, 2.362, 17.236], [5.098, 6.956, 12.338], [3.481, 0.656, 8.346], [5.729, 4.389, 12.409], [1.668, 5.991, 7.617], [5.577, 8.28, 10.142], [1.436, 3.488, 6.318], [7.028, 9.039, 14.09], [1.267, 1.148, 12.343], [7.749, 8.847, 8.877], [0.721, 2.673, 12.174], [4.981, 1.178, 10.366], [3.131, 8.017, 10.842], [9.06, 3.06, 6.663], [9.16, 4.525, 7.308], [2.323, 1.757, 8.534], [9.835, 3.391, 11.621], [4.472, 5.445, 12.336], [2.492, 6.549, 10.608], [2.502, 4.258, 5.304], [5.231, 5.897, 5.527], [8.739, 7.796, 9.629], [9.668, 4.979, 11.847], [0.892, 1.212, 9.056], [1.892, 6.64, 9.097], [4.628, 8.212, 11.428], [8.599, 2.493, 14.096], [6.396, 6.218, 6.671], [0.857, 7.0, 13.196], [6.425, 4.864, 7.608], [9.197, 1.808, 7.697], [7.904, 6.128, 13.479], [5.918, 7.503, 7.526], [6.14, 3.351, 7.031], [2.119, 2.193, 6.982], [5.834, 2.175, 8.1], [2.956, 2.745, 9.689], [3.899, 4.96, 5.954], [6.196, 0.985, 13.187], [10.445, 3.09, 5.723], [4.702, 3.563, 6.282], [2.011, 9.224, 17.452], [2.445, 0.774, 11.273], [1.473, 6.362, 11.846], [8.637, 2.675, 12.452], [3.641, 5.416, 10.896], [3.607, 1.857, 10.919], [3.93, 2.533, 12.324], [9.01, 0.661, 10.007], [7.493, 2.953, 6.148], [3.781, 0.095, 19.635], [8.115, 6.905, 10.852], [9.865, 8.744, 10.304], [0.104, 0.072, 12.073], [9.209, 6.753, 8.514], [0.376, 6.528, 6.696], [5.028, 0.92, 8.765], [8.074, 9.925, 12.012], [9.854, 1.72, 9.179], [5.696, 10.062, 8.265], [9.309, 6.097, 7.066], [1.32, 4.409, 7.677], [7.456, 10.455, 13.414], [7.212, 10.222, 22.799], [4.932, 4.787, 17.046], [1.959, 2.487, 24.565], [5.463, 3.858, 23.089], [9.08, 3.457, 21.001], [9.034, 7.317, 15.766], [3.714, 6.442, 24.192], [10.33, 8.076, 18.281], [1.962, 3.857, 23.092], [3.483, 4.775, 15.573], [8.962, 9.108, 23.092], [8.701, 9.888, 17.068], [5.465, 5.297, 24.616], [7.286, 2.61, 20.421], [0.208, 2.196, 20.455], [7.211, 7.696, 22.608], [0.214, 6.444, 24.192], [0.21, 7.696, 22.608], [8.962, 7.738, 24.565], [5.46, 8.926, 20.968], [8.338, 7.792, 17.828], [5.464, 0.047, 24.615], [3.847, 1.972, 20.552], [9.711, 3.488, 14.716], [5.434, 6.391, 20.793], [2.56, 1.346, 17.838], [1.96, 7.737, 24.567], [8.681, 6.722, 19.619], [1.962, 9.108, 23.093], [7.214, 6.443, 24.191], [3.707, 7.696, 22.609], [6.402, 6.444, 18.462], [0.213, 1.194, 24.19], [0.212, 10.221, 22.802], [-0.056, 7.698, 20.282], [5.514, 3.69, 21.02], [1.763, 8.232, 13.824], [3.697, 3.48, 19.224], [0.209, 2.445, 22.606], [1.757, 3.671, 20.949], [1.932, 8.712, 20.447], [4.974, 7.015, 17.156], [7.122, 7.644, 20.552], [8.962, 0.046, 24.615], [3.706, 2.445, 22.606], [5.262, 4.899, 19.384], [0.214, 4.972, 22.802], [1.963, 0.046, 24.616], [2.136, 3.597, 16.414], [5.46, 2.488, 24.561], [0.942, 6.044, 20.149], [3.908, 7.772, 20.367], [1.965, 5.295, 24.617], [3.713, 1.194, 24.19], [8.96, 2.488, 24.561], [3.713, 4.972, 22.802], [5.46, 7.738, 24.563], [8.963, 3.859, 23.09], [8.615, 1.47, 19.41], [7.213, 1.195, 24.188], [3.712, 10.221, 22.802], [8.921, 8.795, 21.078], [6.639, 8.136, 16.577], [5.462, 9.109, 23.091], [1.948, 4.687, 19.269], [7.208, 2.448, 22.605], [0.251, 0.498, 19.058], [6.471, 3.164, 16.742], [8.964, 5.297, 24.615], [8.555, 0.856, 14.255], [7.214, 4.974, 22.8], [0.331, 1.49, 16.518], [1.979, 0.756, 13.764], [7.767, 5.197, 16.14], [1.043, 7.575, 16.481], [1.933, 1.164, 20.728], [8.342, 2.394, 16.84], [3.508, 6.084, 19.13], [3.504, 5.174, 13.597], [0.082, 5.461, 17.075], [4.466, 9.455, 12.459], [9.53, 5.221, 15.632], [5.779, 1.47, 17.168], [7.314, 8.96, 19.042], [2.044, 10.273, 18.94], [6.774, 3.657, 18.742], [7.14, 3.055, 14.56], [3.002, 6.543, 16.377], [7.121, 7.314, 14.878], [3.076, 9.666, 13.773], [5.504, 2.772, 13.432], [0.747, 3.107, 18.575], [5.698, 10.341, 18.591], [5.794, 1.264, 20.288], [9.295, 0.992, 17.611], [4.453, 8.414, 18.482], [0.598, 6.063, 14.498], [4.698, 3.082, 15.03]]}, "run_times": ["melt and quench of 2 cells with the learned potential PET-MAD, 64 runs (170 atoms): 3,307 to 7,091 s each on 4 vCPUs (AMD EPYC, Intel Xeon).", "r²SCAN relaxation, 127 runs (170 atoms): 112 to 1,051 s each on 16 vCPUs (AMD EPYC, Intel Xeon).", "HSE06 single point, 4 runs (170 atoms): 429 to 949 s each on 16 vCPUs (AMD EPYC, Intel Xeon)."]}